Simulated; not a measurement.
{"formula": "DyScSb", "space_group": "P4/nmm", "property": "electron–phonon coupling and superconductivity", "method": {"name": "An attempt at harmonic phonons and their coupling to the electrons by linear response in r²SCAN, without spin–orbit coupling, and then at the isotropic Eliashberg equations, with an assumed μ* of 0.13, the conventional value (arXiv:cond-mat/9604124), which we take at the phonons' root mean square energy", "program": "our DFT code", "known_error": "In our tests on 39 superconductors it gave 0.3 to 5.5 times the measured transition temperature, and typically 1.3 times, on 20 its λ was typically 1.5 times the value inferred from experiment, and a few metals that hardly superconduct, or don't, got transitions of up to 12 K, but no crystal in those tests has 4f moments."}, "notes": ["The 4f moments of Dy, which would break the pairs and could remove any transition, are left out.", "The second relaxation and the linear response have no dispersion forces.", "The remaining notes are on the crystal's structure and ground state.", "Dy is calculated as trivalent, with its 4f electrons held in the core, so their moment and levels are left out. Its PAW file is pslibrary's, regenerated with an added f projector that was set by agreement with VASP.", "The ground state's values with spin–orbit coupling are our DFT code's without it, plus the changes that VASP finds in r²SCAN, since our DFT code can't add it with our PAW files that hold 4f electrons in the core."], "caution": "Some of these results are doubtful; see the notes after them.", "values": {"electron_phonon_coupling_lambda": null, "superconducting_temperature_without_4f_moments_K": null}, "structure": {"origin_choice": 2, "cell": {"a": 4.31, "c": 8.141}, "sites": [["Dy", "2c", 0.25, 0.25, 0.3498], ["Sc", "2a", 0.75, 0.25, 0], ["Sb", "2c", 0.25, 0.25, 0.7342]], "relaxed_in": "r²SCAN+rVV10", "starting_structure": "a calculated one from the Materials Project"}, "ground_state": {"method": "r²SCAN+rVV10", "program": "our DFT code", "energy_above_hull_meV_per_atom": 0, "magnetic_order_without_4f_moments": "ferromagnetic", "kind_of_order_is_decided_in_this_method": false}, "notes_on_the_results": {"notes": ["No value is given. The ground state has moments, which a run in PBEsol didn't keep, and this calculation is of the crystal without them.", "The run's numbers follow all the same. They may be far off.", "Our DFT code relaxed the crystal again in r²SCAN, where its volume is 0.9% larger. Linear response gave its harmonic phonons and their coupling to the electrons, on a mesh that stands for a supercell 12 Å wide. The electrons' smearing of 0.4 eV, with which the phonons were calculated, can hide a weak charge-density wave. For the sums over the Fermi surface, the phonons and their coupling were interpolated onto a much denser mesh.", "Coupling: λ = 0.28, with 0.86 states per eV per atom at r²SCAN's Fermi level. The density of states is averaged over much less than 0.1 eV, and a mean over that range differs from it. The phonons that couple have a logarithmic mean of 15.1 meV and a root mean square of 18.2 meV, so λ⟨ω²⟩ = 93 meV². That product goes inversely as the mass of the atoms that move, so it weighs light atoms most, and compares the strength of scattering only between crystals of like masses. The highest phonon is 32.4 meV.", "Phonons under 16.3 meV give half of λ. By wavevector, the 43% of the zone that couples most strongly gives half. The three lowest of the 18 branches give 24%. By the atoms that move, Dy gives 0.09, Sc gives 0.11 and Sb gives 0.08.", "Transition: the isotropic Eliashberg equations give none down to 0.1 K with an assumed repulsion of μ* = 0.13, or even 0.10.", "The coupling makes the electrons 1 + λ = 1.28 times as heavy, and with that their heat capacity over the temperature is γ = 7.76 mJ/(mol K²) per formula unit. The bands alone give a plasma energy of E = 2.8 eV and a Fermi speed of v = 0.30 × 10⁶ m/s, in the mean over directions. With no isotropic transition, no gap, penetration depth or coherence length is given.", "With an eighth of the points on the mesh for the Fermi surface, λ comes out within 1%. The density of states on the mesh for the Fermi surface is 5% above the converged one, so λ is probably about as much too high. The figure that is given for the states at the Fermi level is the converged one, and not the mesh's. The phonons' own mesh wasn't refined. At q = (0, 0, 0.5), q = (0.5, 0, 0.5) and q = (0.5, 0.5, 0.5) in the reciprocal axes of the cell that is given, where a distortion would double the primitive cell, the phonons are merely interpolated, so an instability there could be missed.", "The remaining notes are on the crystal's structure and ground state.", "Learned potentials relaxed some other structures of this formula and put them higher, and DFT didn't calculate them, so one may still be lower.", "The magnetic order is undecided, since the lowest states are too close to rank with confidence. DFT often gives a metal weak moments, outside its 4f shells, that the real one lacks, so this one's may not be real. In the real crystal, ordered 4f spins can induce such weak moments, and set their order."]}, "run_times": {"this_property": ["Our DFT code, r²SCAN single point, 2 runs (6 atoms): 8 s (64 k-points) and 14 s (576 k-points) on 4 vCPUs.", "Our DFT code, r²SCAN relaxation (6 atoms, 294 k-points, 4 steps): 13 s on 4 vCPUs (AMD EPYC).", "Our DFT code, r²SCAN DFPT electron–phonon coupling with its ground state, Boltzmann resistivity and Eliashberg equations (6 atoms, 216 k-points, 8-point q-mesh, 4,096-point fine k- and q-mesh): 31 min on 16 vCPUs (AMD EPYC).", "Together these used 8.4 vCPU-hours."]}}